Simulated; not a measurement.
{"formula": "BPO4", "space_group": "I-4", "property": "relaxed structure and ground state", "method": {"name": "r²SCAN", "program": "ABINIT 10.8.3", "in_general": "The crystal is relaxed with density functional theory in ABINIT, a plane-wave PAW code, using r²SCAN, a meta-GGA functional, with spin. DFT starts from a learned potential's guess (PET-MAD or PET-OMat) where that lies near the starting structure, and from the starting structure too where the guess goes far. A few collinear magnetic orders are tried wherever a moment survives, and the relaxation keeps the starting symmetry unless such an order lowers it. All this is at 0 K, for perfectly ordered crystals, without zero-point energy, spin–orbit coupling, a Hubbard U or long-range dispersion forces. ABINIT's PAW files are the JTH set, which was made with PBE.", "caveats": ["With this program's PAW files, the formation energies of some oxides, nitrides and fluorides lay 0.04 to 0.07 eV per atom from another program's in tests."]}, "structure": {"cell": {"a": 4.357, "c": 6.661}, "sites": [["B", "2a", 0, 0, 0], ["P", "2c", 0, 0.5, 0.25], ["O", "8g", 0.1382, 0.2414, 0.123]], "relaxed_in": "r²SCAN", "starting_structure": "a measured one from the Crystallography Open Database", "before_relaxation": {"space_group": "I-4", "cell": {"a": 4.332, "c": 6.64}, "sites": [["B", "2a", 0, 0, 0], ["P", "2c", 0, 0.5, 0.25], ["O", "8g", 0.138, 0.24, 0.119]]}}, "values": {"volume_Å3_per_atom": 10.54, "density_g_per_cm3": 2.78, "formation_energy_eV_per_atom": -2.452, "band_gap_eV": 8.23, "least_direct_gap_eV": 8.44, "magnetic_order": "none"}, "measured": ["Measured at an unlisted temperature: a = 4.332 Å and c = 6.640 Å (Zeitschrift für Physikalische Chemie, Abteilung B: Chemie der Elementarprozesse, Aufbau der Materie 24, 215, 1934; COD 1010299). Cells that old were often given in kX units, and so may be 0.2% too short. The relaxed volume is 1.5% larger. In the measured cell, the relaxed fractional coordinates put every atom within 0.03 Å of its measured place."], "notes_on_the_results": {"notes": ["Relaxed BPO₄: space group I-4, 6 atoms in the primitive cell, 10.54 Å³ per atom, 2.78 g/cm³", "Neighbours: B has 4 O at 1.46 Å. P has 4 O at 1.53 Å. O has 1 B at 1.46 Å and 1 P at 1.53 Å (B–O–P 133°).", "Formation energy: −2.452 eV per atom, from α-rhombohedral B (space group R-3m), black P (space group Cmce; measured enthalpies start from red P or else from white P, which lies higher) and O₂ molecules.", "Magnetism: no moments survive from a start with parallel spins.", "Band gap (r²SCAN): 8.23 eV, indirect, from the zone-boundary point k = (0, 0, 1) to Γ. The least direct gap is 8.44 eV, at Γ. Here k is in the reciprocal axes of the conventional cell."]}, "run_times": {"this_calculation": ["ABINIT, r²SCAN single point, 2 runs (6 atoms): 42 s (75 k-points, spin-polarised, light settings) and 49 s (300 k-points) on 16 vCPUs (AMD EPYC).", "The learned potential PET-OMat, finite-difference Hessian to precondition DFT's relaxation (6 atoms): 9 s on 4 vCPUs (AMD EPYC).", "ABINIT, r²SCAN relaxation (6 atoms, 75 k-points, 3 steps): 1.9 min on 16 vCPUs (AMD EPYC).", "ABINIT, r²SCAN single point with band energies (6 atoms, 144 k-points, bands at 147 k-points): 69 s on 16 vCPUs (AMD EPYC).", "Together these used 73 vCPU-minutes."]}}